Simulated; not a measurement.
{"formula": "Na3TcO5", "space_group": "P3_121", "property": "refractive index and optical absorption", "method": {"name": "r²SCAN by independent particles, moved to HSE06's gap, without excitons, local fields, phonons or spin–orbit coupling", "program": "dft", "known_error": "In our tests on 54 crystals with direct gaps over 1.2 eV, it missed the refractive index measured below the gap by 3% on average, while Abbe numbers were about a quarter too high, and absorption near the edge was often only half the measured."}, "notes": ["The onsets share the error of HSE06's gap. In our tests on 25 oxides of early transition metals to which it gave 2 to 4 eV, HSE06 missed the measured gap, mostly an edge of absorption, by 0.4 eV on average, and was usually too wide.", "The remaining notes are on the crystal's structure and ground state.", "The gap in r²SCAN is typically 20 to 30% too narrow, by our tests."], "structure": {"cell": {"a": 5.473, "c": 13.531}, "sites": [["Na", "3a", 0.2753, 0, "1/3"], ["Na", "6c", 0.0779, 0.3781, 0.9176], ["Tc", "3b", 0.3791, 0, "5/6"], ["O", "3b", 0.7012, 0, "5/6"], ["O", "6c", 0.1649, 0.6625, 0.7705], ["O", "6c", 0.1639, 0.8361, 0.9407]], "relaxed_in": "r²SCAN", "starting_structure": "a guess, made by putting other elements into another crystal's structure, and relaxing or resizing it with learned potentials"}, "values": {"refractive_index_at_long_wavelengths": 2.04, "electronic_permittivity": 4.17, "refractive_index_at_589_nm": 2.16, "refractive_index_at_589_nm_by_polarisation": {"across c": 2.15, "along c": 2.17}, "birefringence_at_long_wavelengths": 0.017, "birefringence_at_589_nm": 0.023, "abbe_number": 11, "onset_of_direct_absorption_at_1_per_μm_eV": 3.08, "onset_above_band_gap_eV": 0.04, "onset_of_direct_absorption_at_10_per_μm_eV": 3.71, "direct_absorption_at_589_nm_per_μm": 0, "efficiency_of_an_ideal_solar_cell_0.5_μm_thick_by_direct_absorption_percent": 3.1}, "ground_state": {"method": "r²SCAN", "program": "dft", "energy_above_hull_meV_per_atom": 0, "magnetic_order": "none"}, "notes_on_the_results": {"notes": ["Every transition is moved up by 1.06 eV, which makes the least direct gap 3.06 eV, as in HSE06. That is also its band gap, to within 0.02 eV.", "The transition across r²SCAN's least direct gap, at L, is forbidden or nearly so: its Kane energy 2|p|²/m is under 0.01 eV. No transition at that point up to 3.0 eV higher has a mean Kane energy of 1 eV.", "The polarisations' onsets lie close together: their spread, from where one reaches 1 per μm to where all do, is 0.01 eV.", "Up to 10 eV, the mean ε₂, smoothed by 0.1 eV, has 5 peaks, of which the lowest in energy and the most prominent are 6.7 at 4.4 eV, 4.2 at 5.7 eV, 4.4 at 7.0 eV and 4.1 at 8.1 eV.", "Sunlight (AM1.5G) offers 1.7 mA/cm² above the band gap of 3.04 eV, of which a film 500 nm thick on a mirror, with no reflection at its front, absorbs 1.3. With only the radiative loss of a perfect absorber with that gap, a film's efficiency would be 3.1%."]}, "run_times": {"this_property": ["HSE06 single point with band energies (27 atoms, 36 k-points, bands at 4 k-points): 1.7 min on 16 vCPUs (Intel Xeon).", "r²SCAN single point with independent-particle optics (27 atoms, 50 k-points, 201 bands, k·p interpolation between the k-points): 2.2 min on 4 vCPUs (Intel Xeon).", "r²SCAN single point with independent-particle optics (27 atoms, 50 k-points, 1 k-point for the optics, 53 empty bands): 58 s on 4 vCPUs (Intel Xeon).", "Together these used 39 vCPU-minutes."]}}